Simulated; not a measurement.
{"formula": "Tm", "space_group": "P6_3/mmc", "property": "relaxed structure and ground state", "method": {"name": "vdW-DF3-opt2", "program": "VASP 6.6.1", "in_general": "The crystal is relaxed with density functional theory in VASP, a plane-wave PAW code, using vdW-DF3-opt2, a nonlocal van der Waals functional, with spin. DFT starts from a learned potential's guess (PET-MAD or PET-OMat) where that lies near the starting structure, and from the starting structure too where the guess goes far. A few collinear magnetic orders are tried wherever a moment survives, and the relaxation keeps the starting symmetry unless such an order lowers it. All this is at 0 K, for perfectly ordered crystals, without zero-point energy, spin–orbit coupling or a Hubbard U. VASP gives the energies, forces and stresses, and our own optimiser moves the atoms and the cell, with the stress corrected for the finite cutoff.", "caveats": ["Holding 4f in the core can leave false steps in formation energy against La and Lu, which keep it in the valence. We haven't measured them in vdW-DF3-opt2. A frozen 4f shell overstates the lanthanides' contraction. In our r²SCAN tests against measured cells, insulators' volumes were typically 2% too large with Pr or Nd and 1 to 2% too small with Dy to Tm, against 0.5% too large with Y, La or Lu.", "Our PAW files hold the 4f electrons of Tm in the core, as those of a trivalent ion, so its 4f moments and levels are left out unless a method treats that shell by name."]}, "notes": ["Tm is calculated as trivalent, with its 4f electrons held in the core, so their moment and levels are left out.", "Holding 4f in the core can leave false steps in formation energy against La and Lu, which keep it in the valence. We haven't measured them in vdW-DF3-opt2. A frozen 4f shell overstates the lanthanides' contraction. In our r²SCAN tests against measured cells, insulators' volumes were typically 2% too large with Pr or Nd and 1 to 2% too small with Dy to Tm, against 0.5% too large with Y, La or Lu."], "values": {"volume_Å3_per_atom": 29.03, "density_g_per_cm3": 9.66, "formation_energy_eV_per_atom": 0.0, "band_gap_eV": 0.0, "magnetic_order_without_4f_moments": "none"}, "structure": {"cell": {"a": 3.509, "c": 5.445}, "sites": [["Tm", "2c", "1/3", "2/3", 0.25]], "relaxed_in": "vdW-DF3-opt2", "starting_structure": "a measured one from the Crystallography Open Database", "before_relaxation": {"space_group": "P6_3/mmc", "cell": {"a": 3.543, "c": 5.571}, "sites": [["Tm", "2c", "1/3", "2/3", 0.25]]}}, "measured": ["Measured at an unlisted temperature: a = 3.543 Å and c = 5.571 Å (Harris and Raynor, Journal of the Less-Common Metals 17, 336, 1969; COD 1540058). The relaxed volume is 4.1% smaller."], "notes_on_the_results": {"notes": ["Relaxed Tm: space group P6_3/mmc, 2 atoms in the primitive cell, 29.03 Å³ per atom, 9.66 g/cm³", "Neighbours: Tm has 12 Tm (6 at 3.39 and 6 at 3.51 Å) [anticuboctahedron].", "Formation energy: 0.000 eV per atom, from hcp Tm (space group P6_3/mmc).", "Magnetism: no moments. No lower state came from starting with parallel or opposed spins. Tm's 4f moment is left out, since its 4f electrons are held in the core.", "Band gap (vdW-DF3-opt2): none, so it is a metal. The density of states at the Fermi level, averaged over about 0.1 eV, is 1.63 per eV per atom."]}, "run_times": {"this_calculation": ["VASP, vdW-DF3-opt2 single point, 7 runs (light settings): from 11 s (2 atoms, 847 k-points) to 45 s (4 atoms, 504 k-points, spin-polarised) on 16 vCPUs, summing to 2.5 min.", "The learned potential PET-OMat, finite-difference Hessian to precondition DFT's relaxation, 2 runs (2 atoms): 12 s each on 4 vCPUs (AMD EPYC).", "VASP, vdW-DF3-opt2 relaxation, 2 runs (2 atoms): 46 s (968 k-points, 4 steps) and 57 s (2,250 k-points, 3 steps) on 16 vCPUs.", "VASP, vdW-DF3-opt2 single point with band energies (2 atoms, 847 k-points, bands at 174 k-points): 12 s on 16 vCPUs (AMD EPYC).", "Together these used 72 vCPU-minutes."]}}